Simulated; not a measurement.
{"formula": "Sr2CoCuSn4", "space_group": "Amm2", "property": "plasma frequency and Fermi velocity", "method": {"name": "r²SCAN", "program": "The DFT code and BoltzTraP2 26.3.1", "known_error": "In our tests on 28 metals, its plasma frequencies missed the measured ones by 13% in the median and were mostly too high, most of all in the magnets Fe and FeSn, at 1.7 and 2.6 times the measured."}, "notes": ["BoltzTraP2 interpolated the bands from 2992 irreducible k-points. The sums over the Fermi surface are at 300 K, without spin–orbit coupling, averaged over magnetic domains. The plasma frequency is Drude's, unscreened. All electrons are taken to have one mean free path λ, which isn't calculated. Correlations that make electrons heavier are left out.", "These are the figures of the magnetic order that is given, and can change much with that order.", "The remaining notes are on the crystal's structure and ground state.", "r²SCAN puts the magnetic metals Cr, Fe and Co too low in energy beside many of their compounds, so one that has been made can seem unstable, most of all where that element is among its competing phases.", "r²SCAN can give a metal moments that are too large, or that the real one lacks, and can choose the wrong order."], "structure": {"cell": {"a": 4.537, "b": 4.625, "c": 19.245}, "sites": [["Sr", "2a", 0, 0, 0], ["Sr", "2b", 0.5, 0, 0.2174], ["Co", "2a", 0, 0, 0.7882], ["Cu", "2b", 0.5, 0, 0.4328], ["Sn", "2a", 0, 0, 0.3579], ["Sn", "2a", 0, 0, 0.6545], ["Sn", "2b", 0.5, 0, 0.5661], ["Sn", "2b", 0.5, 0, 0.8574]], "relaxed_in": "r²SCAN", "starting_structure": "a calculated one from the Open Quantum Materials Database"}, "values": {"plasma_frequency_eV": 2.45, "rms_fermi_velocity_1e5_m_per_s": 3.8, "resistivity_times_mean_free_path_1e-16_ohm_m2": 33.8, "lowest_plasma_frequency_eV": 1.37, "highest_plasma_frequency_eV": 2.98, "resistivity_times_mean_free_path_along_best_axis_1e-16_ohm_m2": 23.1, "resistivity_times_mean_free_path_along_worst_axis_1e-16_ohm_m2": 89.7}, "ground_state": {"method": "r²SCAN", "program": "dft", "energy_above_hull_meV_per_atom": 56, "magnetic_order": "antiferromagnetic"}, "notes_on_the_results": {"notes": ["The plasma frequency is 2.98 eV along a, 2.71 along b and 1.37 along c, with a root mean square of 2.45. On their own k-mesh, these sums have 0.40 states per eV and atom at the Fermi level.", "The resistivity times λ is 23.1 × 10⁻¹⁶ Ω m² along a, 29.2 along b and 89.7 along c, with a harmonic mean of 33.8."]}, "run_times": {"this_property": ["r²SCAN single point with band energies, 15 runs (16 atoms, 240 k-points, spin-polarised): from 1.9 min (bands at 57 k-points) to 5.7 min (bands at 573 k-points) on 16 vCPUs (AMD EPYC), summing to 62 min.", "BoltzTraP2, band interpolation and Boltzmann transport, 5 runs (16 atoms, 12 bands): from 3 s (57 irreducible k-points) to 65 s (2,992 irreducible k-points) on 4 vCPUs (AMD EPYC), summing to 88 s.", "Together these used 17 vCPU-hours."]}}